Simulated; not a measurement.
{"material": "amorphous SiO₂/largely crystalline HfO₂ with an oxide layer of 50% Sc and 50% Sr", "family": "dipole layers between amorphous silica and largely crystalline hafnia", "design": {"dopant": "Sr", "codopant": "Sc", "share": 50}, "added_cations_1e14_per_cm2": {"Sc": 3.63, "Sr": 3.63}, "method": "Learned potentials made this structure. NEP89 quenched the two films, and PET-MAD relaxed them, and then, with every mass set to 25 u, melted the middle of the stack at 5000 K, held it at 3200 K for 4.5 ps, cooled it to 1400 K in 9 ps and then to 100 K, and relaxed it. r²SCAN at 500 eV (PAW, Γ point, dipole correction) then relaxed it for up to 12 steps, towards 0.12 eV/Å. Atoms tagged 0 stayed where the potentials put them, and those tagged 2 moved as one body. The undoped stacks' and crystalline oxides' values were calculated beforehand in the DFT code, with the same PAW files. A threshold shift is the vacuum step of a blank, which is the same stack with a layer of HfO₂, less this stack's.", "check_against_measurements": "This method missed its check: for six elements, differences between mean shifts were 0.32 V off, where 0.25 was allowed and predicting no change gives 0.44. That supports a large change's direction, and not its size. The other quantities are unchecked. Measured with Sc alone, in other stacks: −0.05 V for a whole film of its oxide, with fixed charge taken out (Adachi et al., ECS Transactions 11(4), 157, 2007). Measured with Sr alone, in other stacks: the most negative of five caps of unknown dose (Kirsch et al., Applied Physics Letters, 2008), whose shifts were 0.25 to 0.6 V in size (Sivasubramani et al., VLSI Symposium 2007).", "limits": "There is no silicon channel, gate metal or fixed charge, and the layer was put at the interface by hand. The potentials have no explicit long-range electrostatics. PET-MAD's energies favour large dipoles more than r²SCAN's do, so it probably exaggerates differences between layers. The slab's free faces can set its gap. The melt's height is fixed by an assumed volume for each oxide, which the added thickness mostly repeats.", "note": "This is one small glass. Its step scatters from glass to glass by 0.6 to 1.2 V, depending on the layer, so only the mean of many is a prediction. A state's shares are as the DFT code divides it among the atoms, and another division would give other shares.", "zero_of_the_shifts": "The blank only adds HfO₂ to HfO₂, which should shift nothing, yet its vacuum step lies 0.26 ± 0.05 V from that of the stack with no layer, for an unknown cause. So the zero of these shifts is unsure by about that much, and those from the blank were mostly more negative than the measured ones.", "threshold_shift_of_all_cells_V": {"mean": -0.715, "standard_error": 0.079, "cells": 128, "mean_from_the_stack_with_no_layer": -0.45}, "r2SCAN": {"vacuum_step_hafnia_less_silica_eV": 0.642, "slab_gap_eV": 3.36, "highest_filled_state_shares": {"Si": 0.0, "O": 0.96, "Hf": 0.04, "Sr": 0.0, "Sc": 0.0}, "lowest_empty_state_shares": {"Si": 0.31, "O": 0.65, "Hf": 0.0, "Sr": 0.04, "Sc": 0.0}, "threshold_shift_V": -2.617, "largest_force_left_eV_per_angstrom": 0.099, "dopants": {"Sc": {"effective_coordination_number": 4.53, "oxygen_bond_angstrom": 2.05, "share_of_its_oxygens_on_Si": 0.33, "share_of_its_oxygens_on_Hf": 0.67}, "Sr": {"effective_coordination_number": 4.6, "oxygen_bond_angstrom": 2.485, "share_of_its_oxygens_on_Si": 0.75, "share_of_its_oxygens_on_Hf": 0.25}}, "Si_O_Si_bridges": 42, "oxygens_on_one_Si": 12, "O_O_bonds": 0}, "structure_from_the_learned_potentials": {"cell_angstrom": [10.5, 10.5, 29.0], "elements": "Si Si O O O Si O Si Si O O Si O O Si O O O O O O Si O O Si Si Si Si O O O Si O O O O Si O Si O O O O O Si O O O Si O O Si O Si O O Si O O O Si O Si O O O O O Si O Si O O O O Hf O Hf O Hf O O Hf O Hf Hf O O Hf O O O Hf O Hf O Hf O O O Hf O Hf O Hf Hf O Hf O O O O O O O O O O O O Hf O O O O Hf Hf O O Hf O O O Hf Hf Hf O Hf O O Hf O O O O Sr Sr Sc O O O Sr O O O O O Sc O Sc Sr Sc", "tags": "011011000100011110110110101111011001110111111100100100111010000011000100212111112222122221121212211111221112212111212121221212121222212221112211111111111111111111", "positions_angstrom": [[5.265, 9.789, 6.281], [7.574, 5.755, 9.352], [7.423, 8.751, 11.66], [4.364, 3.748, 6.686], [8.676, 5.271, 10.452], [4.294, 6.433, 13.52], [2.082, 4.79, 7.336], [4.171, 7.804, 8.294], [0.012, 1.104, 7.008], [7.631, 10.448, 14.731], [4.382, 6.175, 8.014], [0.307, 8.926, 6.016], [2.952, 1.602, 7.491], [4.102, 0.118, 14.4], [8.76, 9.439, 11.022], [7.586, 6.446, 12.841], [5.12, 7.14, 12.241], [5.263, 8.869, 7.658], [9.678, 2.864, 10.915], [0.797, 8.535, 13.982], [6.665, 4.502, 8.807], [3.177, 9.528, 10.69], [1.821, 2.932, 9.25], [0.81, 10.486, 6.12], [4.101, 10.31, 16.026], [8.231, 9.89, 6.253], [1.028, 9.456, 12.718], [6.705, 7.25, 11.8], [6.193, 3.504, 13.117], [2.535, 9.935, 16.404], [0.596, 0.721, 8.506], [3.502, 0.628, 13.024], [8.427, 1.772, 12.951], [3.448, 6.298, 5.645], [4.139, 8.991, 5.355], [8.503, 0.466, 10.611], [8.422, 1.35, 14.577], [7.108, 2.568, 10.625], [2.056, 1.378, 8.824], [1.894, 8.803, 11.404], [9.27, 8.408, 9.837], [5.269, 6.433, 14.786], [6.621, 6.744, 10.217], [1.855, 0.36, 12.974], [10.04, 4.368, 10.42], [3.902, 4.834, 12.956], [1.498, 8.148, 5.225], [10.365, 4.466, 8.813], [8.408, 1.925, 11.354], [6.758, 9.815, 5.595], [2.825, 8.132, 7.436], [6.002, 3.318, 9.747], [8.307, 6.558, 8.106], [2.994, 7.885, 5.828], [3.842, 8.25, 9.834], [2.789, 0.301, 9.768], [4.803, 3.52, 12.456], [8.932, 0.849, 6.645], [10.012, 9.491, 12.066], [9.318, 9.075, 5.327], [3.603, 5.219, 6.906], [0.397, 2.699, 6.897], [4.455, 2.186, 7.292], [5.073, 0.924, 6.455], [4.835, 3.821, 10.792], [0.656, 5.086, 11.315], [5.297, 2.321, 8.691], [10.45, 8.149, 7.435], [1.056, 3.74, 8.006], [4.121, 10.179, 11.824], [9.045, 8.014, 8.264], [8.076, 9.159, 7.686], [2.061, 5.67, 23.715], [5.708, 1.756, 19.16], [9.057, 5.67, 23.712], [9.33, 8.432, 18.009], [9.977, 1.244, 15.05], [3.722, 5.817, 19.7], [0.152, 5.68, 14.558], [7.467, 0.488, 19.567], [9.05, 2.86, 23.771], [2.056, 0.419, 23.721], [0.308, 1.711, 23.349], [0.312, 0.458, 21.765], [9.123, 3.152, 18.615], [9.063, 9.548, 22.252], [9.062, 0.421, 23.723], [0.307, 3.184, 21.963], [3.809, 6.959, 23.347], [5.12, 9.035, 16.3], [3.733, 7.232, 18.006], [5.558, 8.109, 23.774], [7.059, 5.65, 19.477], [5.554, 0.419, 23.708], [2.12, 8.603, 18.427], [7.316, 0.452, 21.765], [2.06, 4.297, 22.244], [9.03, 4.56, 20.138], [1.997, 4.555, 20.122], [9.106, 1.802, 20.111], [4.518, 5.708, 16.627], [5.755, 9.823, 20.135], [9.054, 4.295, 22.246], [7.295, 5.706, 21.765], [0.301, 5.868, 19.573], [4.06, 0.798, 19.708], [4.812, 1.119, 16.685], [5.552, 4.299, 22.248], [2.061, 2.861, 23.772], [5.512, 7.087, 19.994], [2.059, 8.111, 23.773], [7.394, 4.098, 18.112], [1.869, 9.749, 20.129], [2.345, 1.744, 19.384], [7.313, 8.43, 21.962], [0.386, 9.869, 17.982], [5.554, 5.667, 23.726], [8.96, 6.905, 19.23], [3.797, 0.45, 21.76], [0.208, 4.483, 18.135], [5.56, 9.541, 22.244], [5.551, 2.86, 23.772], [1.974, 7.087, 19.818], [3.81, 8.426, 21.954], [9.16, 9.743, 19.951], [3.804, 1.71, 23.341], [6.258, 2.472, 17.093], [3.806, 3.174, 21.947], [5.494, 4.574, 20.15], [7.308, 6.959, 23.349], [0.312, 8.43, 21.952], [0.313, 5.707, 21.76], [7.301, 3.18, 21.953], [0.351, 0.639, 19.66], [0.312, 6.963, 23.343], [2.06, 9.547, 22.246], [3.813, 5.703, 21.763], [5.48, 8.4, 18.501], [5.484, 4.051, 16.169], [3.652, 4.558, 18.124], [7.304, 1.713, 23.343], [9.064, 8.109, 23.775], [2.733, 5.673, 15.752], [7.938, 1.531, 17.887], [7.324, 9.352, 18.014], [9.9, 6.79, 12.667], [7.332, 4.816, 14.691], [0.902, 0.898, 16.378], [2.006, 2.502, 16.274], [0.195, 1.921, 18.052], [7.605, 2.47, 15.453], [2.816, 6.095, 11.04], [8.755, 8.012, 16.194], [6.272, 6.594, 17.652], [2.821, 7.018, 13.43], [3.756, 2.227, 12.736], [0.65, 7.351, 17.589], [7.13, 9.005, 15.844], [3.879, 9.712, 18.549], [1.962, 3.345, 18.121], [1.756, 3.887, 14.371], [1.294, 6.985, 15.324]]}, "structure_after_r2SCAN": {"cell_angstrom": [10.5, 10.5, 29.0], "elements": "Si Si O O O Si O Si Si O O Si O O Si O O O O O O Si O O Si Si Si Si O O O Si O O O O Si O Si O O O O O Si O O O Si O O Si O Si O O Si O O O Si O Si O O O O O Si O Si O O O O Hf O Hf O Hf O O Hf O Hf Hf O O Hf O O O Hf O Hf O Hf O O O Hf O Hf O Hf Hf O Hf O O O O O O O O O O O O Hf O O O O Hf Hf O O Hf O O O Hf Hf Hf O Hf O O Hf O O O O Sr Sr Sc O O O Sr O O O O O Sc O Sc Sr Sc", "tags": "011011000100011110110110101111011001110111111100100100111010000011000100212111112222122221121212211111221112212111212121221212121222212221112211111111111111111111", "positions_angstrom": [[5.265, 9.789, 6.281], [7.571, 5.755, 9.35], [7.493, 8.756, 11.638], [4.364, 3.748, 6.686], [8.658, 5.254, 10.449], [4.37, 6.383, 13.471], [2.082, 4.79, 7.336], [4.171, 7.804, 8.294], [0.012, 1.104, 7.008], [7.86, 10.254, 14.567], [4.382, 6.175, 8.014], [0.307, 8.926, 6.016], [2.952, 1.602, 7.491], [4.287, 0.092, 14.33], [8.829, 9.44, 10.997], [7.581, 6.456, 12.835], [5.145, 7.186, 12.21], [5.263, 8.869, 7.658], [9.722, 2.853, 10.861], [0.839, 8.49, 13.957], [6.665, 4.502, 8.807], [3.207, 9.536, 10.682], [1.826, 2.931, 9.242], [0.81, 10.486, 6.12], [4.232, 10.089, 15.913], [8.231, 9.89, 6.253], [1.084, 9.445, 12.726], [6.728, 7.272, 11.783], [6.271, 3.534, 13.03], [2.682, 9.618, 16.183], [0.596, 0.721, 8.506], [3.608, 0.615, 13.003], [8.467, 1.66, 12.82], [3.448, 6.298, 5.645], [4.139, 8.991, 5.355], [8.586, 0.436, 10.477], [8.565, 1.202, 14.424], [7.16, 2.517, 10.532], [2.056, 1.378, 8.824], [1.945, 8.794, 11.406], [9.321, 8.379, 9.828], [5.38, 6.284, 14.691], [6.637, 6.773, 10.196], [1.957, 0.328, 12.994], [10.038, 4.381, 10.413], [3.937, 4.841, 12.849], [1.498, 8.148, 5.225], [10.365, 4.466, 8.813], [8.461, 1.878, 11.248], [6.758, 9.815, 5.595], [2.825, 8.132, 7.436], [6.029, 3.303, 9.734], [8.307, 6.558, 8.106], [2.994, 7.885, 5.828], [3.849, 8.257, 9.82], [2.785, 0.296, 9.757], [4.858, 3.525, 12.422], [8.932, 0.849, 6.645], [10.083, 9.524, 12.034], [9.318, 9.075, 5.327], [3.603, 5.219, 6.906], [0.397, 2.699, 6.897], [4.455, 2.186, 7.292], [5.073, 0.924, 6.455], [4.864, 3.787, 10.758], [0.645, 5.125, 11.283], [5.297, 2.321, 8.691], [10.45, 8.149, 7.435], [1.056, 3.74, 8.006], [4.194, 10.192, 11.765], [9.045, 8.014, 8.264], [8.076, 9.159, 7.686], [2.214, 5.29, 23.426], [5.941, 1.468, 19.022], [9.21, 5.29, 23.423], [9.474, 8.07, 17.692], [10.147, 1.176, 14.797], [3.86, 5.467, 19.439], [0.243, 5.511, 14.36], [7.634, 0.132, 19.298], [9.203, 2.48, 23.482], [2.209, 0.039, 23.432], [0.461, 1.331, 23.06], [0.465, 0.078, 21.477], [9.282, 2.788, 18.343], [9.216, 9.169, 21.963], [9.215, 0.041, 23.434], [0.46, 2.804, 21.674], [3.962, 6.579, 23.058], [5.285, 8.832, 16.059], [3.884, 6.886, 17.732], [5.711, 7.729, 23.486], [7.201, 5.307, 19.216], [5.707, 0.039, 23.419], [2.258, 8.266, 18.154], [7.47, 0.072, 21.476], [2.213, 3.917, 21.955], [9.189, 4.194, 19.852], [2.132, 4.176, 19.838], [9.259, 1.439, 19.836], [4.584, 5.349, 16.399], [5.922, 9.472, 19.835], [9.207, 3.915, 21.957], [7.448, 5.326, 21.476], [0.438, 5.477, 19.32], [4.27, 0.463, 19.412], [4.847, 0.852, 16.744], [5.705, 3.919, 21.959], [2.214, 2.482, 23.483], [5.656, 6.748, 19.734], [2.212, 7.732, 23.484], [7.56, 3.768, 17.832], [1.972, 9.354, 19.843], [2.513, 1.352, 19.125], [7.466, 8.05, 21.674], [0.502, 9.538, 17.682], [5.707, 5.287, 23.437], [9.134, 6.543, 18.907], [3.95, 0.07, 21.471], [0.354, 4.133, 17.84], [5.713, 9.161, 21.955], [5.704, 2.48, 23.483], [2.09, 6.708, 19.5], [3.963, 8.046, 21.666], [9.312, 9.368, 19.656], [3.957, 1.33, 23.052], [6.396, 2.216, 16.941], [3.959, 2.794, 21.658], [5.644, 4.225, 19.849], [7.461, 6.579, 23.06], [0.465, 8.05, 21.664], [0.466, 5.327, 21.471], [7.454, 2.8, 21.664], [0.496, 0.264, 19.389], [0.465, 6.583, 23.054], [2.214, 9.168, 21.957], [3.966, 5.323, 21.475], [5.637, 8.047, 18.234], [5.582, 3.726, 15.932], [3.789, 4.185, 17.895], [7.457, 1.333, 23.054], [9.217, 7.729, 23.486], [2.824, 5.319, 15.496], [8.078, 1.175, 17.607], [7.486, 8.996, 17.72], [9.867, 6.82, 12.697], [7.483, 4.725, 14.706], [1.041, 0.567, 16.119], [2.169, 2.137, 16.036], [0.361, 1.575, 17.798], [7.737, 2.293, 15.297], [2.766, 6.159, 11.084], [8.832, 7.645, 15.879], [6.41, 6.211, 17.397], [2.917, 7.038, 13.448], [3.82, 2.219, 12.71], [0.814, 7.064, 17.205], [7.271, 8.752, 15.572], [4.019, 9.329, 18.324], [2.109, 2.965, 17.899], [1.666, 3.569, 14.225], [1.46, 6.754, 15.147]]}, "run_times": ["melt and quench of 2 cells with the learned potential PET-MAD, 64 runs (162 atoms): 1,805 to 4,701 s each on 4 vCPUs (AMD EPYC, Intel Xeon).", "r²SCAN relaxation, 128 runs (162 atoms): 118 to 1,779 s each on 16 vCPUs (AMD EPYC, Intel Xeon).", "HSE06 single point, 4 runs (162 atoms): 430 to 992 s each on 16 vCPUs (AMD EPYC, Intel Xeon)."]}